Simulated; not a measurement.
{"formula": "RhGeTe", "space_group": "Pbca", "property": "point defect", "of": {"defect": "Se on Te's site"}, "method": {"name": "HSE06 supercell at one k-point, with the atoms held where r²SCAN left them after a search in PBEsol, and corrected for its size", "program": "VASP 6.6.1, with our DFT code for the band gap and the permittivities, and pydefect 0.10.1 for the correction", "known_error": "This sort of defect wasn't checked systematically, but donors' levels deeper than 0.1 eV were 0.3 eV from measured ones on average, and anion vacancies' 0.5 eV."}, "notes": ["Charges from +2 to −2 were calculated, in a supercell of 96 atoms whose images lie 12.8 Å apart. There, at one mean-value k-point, away from Γ, VASP relaxed 15 defect structures with PBEsol, and then, with r²SCAN, the best at each charge that the defect held. A relaxation stops, often at its first step in the second functional, once it is predicted to gain under 4 meV more in the first or 8 meV in the second, and that gain is counted. One that runs out of steps may have up to 50 meV left. The size correction (after Kumagai and Oba) uses a static permittivity of 26 to 29 by axis, from our DFT code's perturbation theory with r²SCAN. That functional gives this crystal a direct gap of only 0.49 eV, so the permittivity is a rough one, from a coarse k-mesh that avoids the points of high symmetry.", "VASP then ran HSE06 on one of the defect's structures and on the perfect cell, with the atoms held. Those are the states that were stable in r²SCAN or might become so, and the hybrid hasn't tested any other charge. The valence-band top is the perfect cell's highest level, moved by r²SCAN's step from its k-point to the true top, and the gap of 0.7 eV is HSE06's by our DFT code. These values leave out spin–orbit coupling, which hardly changes the ground state's gap.", "An electron that might trap itself beside it wasn't sought. Only the nearest neighbours are listed, so longer bonds may be left out."], "caution": "The crystal's structure or ground state is in some doubt; see the notes after the results.", "values": {"host_band_gap_eV": 0.66, "stable_charges": [0], "transition_levels": []}, "structure": {"cell": {"a": 6.39, "b": 6.423, "c": 11.611}, "sites": [["Rh", "8c", 0.0035, 0.1126, 0.1105], ["Ge", "8c", 0.1549, 0.7322, 0.5699], ["Te", "8c", 0.1161, 0.5022, 0.8261]], "relaxed_in": "r²SCAN", "starting_structure": "a calculated one from the Materials Project"}, "ground_state": {"method": "r²SCAN", "program": "our DFT code", "energy_above_hull_meV_per_atom": 0, "magnetic_order": "none"}, "notes_on_the_results": {"notes": ["The defect is neutral at every Fermi level, with no level found in the gap. No positive state was found to be stable in the gap. No negative state was found to be stable in the gap.", "Counting from the valence-band top, the study from r²SCAN's energies, in the same gap, has no level in the gap.", "At a charge of 0, it has 1 Ge at 2.63 Å and 3 Rh at 2.66 Å, where Te had 3 Rh at 2.70 Å and 1 Ge at 2.73 Å.", "The remaining notes are on the crystal's structure and ground state.", "The ground state's band edges weren't searched for again with spin–orbit coupling, so its gap with that may be too wide.", "In r²SCAN, a gap as narrow as this crystal's is often half the real one, or less."]}, "run_times": {"this_property": ["Our DFT code, r²SCAN single point (24 atoms, 18 k-points): 15 s on 4 vCPUs (Intel Xeon 6975P-C).", "Our DFT code, HSE06 single point with band energies (24 atoms, 54 k-points, bands at 5 k-points): 7.0 min on 32 vCPUs (AMD EPYC).", "Our DFT code, HSE06 single point (24 atoms, 54 k-points): 3.8 min on 32 vCPUs (AMD EPYC).", "Our DFT code, r²SCAN single point with band energies (24 atoms, 75 k-points, bands at 4 k-points): 35 s on 4 vCPUs (Intel Xeon 6975P-C).", "Our DFT code, r²SCAN DFPT permittivity and Born charges with their ground state (24 atoms, 18 k-points): 9.4 min on 16 vCPUs (AMD EPYC).", "Our DFT code, r²SCAN DFPT Γ-point phonons with their ground state (24 atoms, 18 k-points): 90 min on 16 vCPUs (AMD EPYC).", "pydefect, finite-size charge corrections, 12 runs: 2 to 4 s each on 4 vCPUs (AMD EPYC), summing to 36 s.", "Its runs, timed or not, include those on the perfect crystal, and the semilocal search for the defect's structures."]}}